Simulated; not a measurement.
{"formula": "PbMnVCl6", "space_group": "P-31c", "property": "altermagnetism and spin splitting", "method": {"name": "r²SCAN+U+rVV10 (U = 1.7 eV on Mn and 1 eV on V)", "program": "dft", "known_error": "Its classing of a given order agreed with a second analysis for all 137 antiferromagnets in our tests, so it is as sure as the calculated order and structure."}, "notes": ["In the calculated order, spins are parallel out to 3.75 Å, and opposed in all of the Mn–V pairs at 6.15 Å and in none of the Mn–Mn pairs at 6.50 Å. The real crystal's pattern can be another.", "The values leave out spin–orbit coupling.", "The remaining notes are on the crystal's structure and ground state.", "In our tests on five chlorides and bromides, the gap in r²SCAN with a U was up to 1.5 eV too narrow.", "With spin–orbit coupling a gap in r²SCAN+U+rVV10 is usually too narrow, so it needn't be nearer the real one than the gap without.", "r²SCAN+U+rVV10 can choose the wrong magnetic order, or give one to a crystal that really has none."], "values": {"is_altermagnet": false, "largest_spin_moment_within_a_sphere_μB": 4.49}, "structure": {"cell": {"a": 6.498, "c": 12.306}, "sites": [["Pb", "2b", 0, 0, 0], ["Mn", "2c", "1/3", "2/3", 0.25], ["V", "2d", "2/3", "1/3", 0.25], ["Cl", "12i", 0.0047, 0.3672, 0.6345]], "relaxed_in": "r²SCAN+U+rVV10 (U = 1.7 eV on Mn and 1 eV on V)", "starting_structure": "a calculated one from the Alexandria database"}, "ground_state": {"method": "r²SCAN+U+rVV10", "program": "dft", "energy_above_hull_meV_per_atom": 26, "magnetic_order": "antiferromagnetic"}, "notes_on_the_results": {"notes": ["It isn't an altermagnet, since an inversion takes one spin's atoms to the other's, which makes the two spins' bands the same at every k-point. None of the orders that were searched is one."]}}